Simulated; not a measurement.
{"formula": "SnGe2F6", "space_group": "C2/c", "property": "electronic permittivity and Born charges", "method": {"name": "HSE06 perturbation theory, with the ions held, on the structure from r²SCAN+rVV10", "program": "dft", "known_error": "In our tests of HSE06 on 19 crystals without moments, the electronic permittivity was typically 2% from the measured one, and at worst 35% too low."}, "notes": ["The indices and the reflectance, at normal incidence, hold well below the gap and above the vibrations, and the polarisability is by Clausius and Mossotti's relation. A single permittivity is a mean over directions, and the single index and the reflectance follow from the mean electronic permittivity. The principal indices are listed lowest first, and the birefringence is their spread.", "Tensors have x along a and y in the plane of a and b, and a Born tensor is that of the atom at its site's listed position, with a row for each direction of the field. An element's sites are numbered in the structure's order.", "The structure's stability wasn't tested in HSE06.", "The values leave out spin–orbit coupling.", "The remaining notes are on the crystal's structure and ground state.", "The gap of a halide in r²SCAN+rVV10 is typically 25 to 35% too narrow, by our tests."], "caution": "The crystal's structure or ground state is in some doubt; see the notes after the results.", "structure": {"cell": {"a": 10.652, "b": 9.67, "c": 7.577, "beta": 132.75}, "sites": [["Sn", "4e", 0, 0.1089, 0.25], ["Ge", "8f", 0.1555, 0.3749, 0.0901], ["F", "8f", 0.1058, 0.0701, 0.7139], ["F", "8f", 0.2062, 0.4032, 0.3788], ["F", "8f", 0.2293, 0.1965, 0.183]], "relaxed_in": "r²SCAN+rVV10", "starting_structure": "a calculated one from the Alexandria database"}, "values": {"electronic_permittivity": 2.99, "refractive_index": 1.73, "principal_refractive_indices": [1.712, 1.735, 1.743], "birefringence": 0.031, "reflectance_below_the_gap": 0.072, "electronic_polarisability_Å3_per_formula_unit": 13.7, "electronic_permittivity_tensor": [[3.02, 0, -0.01], [0, 2.93, 0], [-0.01, 0, 3.03]], "born_charges_e": [{"site": "Sn", "mean": 3.23, "tensor": [[3.36, 0, 0.25], [0, 3.02, 0], [0.64, 0, 3.31]]}, {"site": "Ge", "mean": 2.52, "tensor": [[2.28, 0.16, 0.21], [0.2, 2.48, -0.02], [-0.12, -0.14, 2.81]]}, {"site": "F1", "mean": -1.47, "tensor": [[-1.9, -1.05, -0.54], [-0.95, -1.37, -0.19], [-0.28, 0.03, -1.14]]}, {"site": "F2", "mean": -1.42, "tensor": [[-1.0, 0.14, 0.28], [0.11, -0.71, -0.19], [0.04, -0.11, -2.55]]}, {"site": "F3", "mean": -1.25, "tensor": [[-1.06, 0.14, -0.07], [0.17, -1.91, 0.53], [0.04, 0.28, -0.79]]}]}, "ground_state": {"method": "r²SCAN+rVV10", "program": "dft", "energy_above_hull_meV_per_atom": 81, "magnetic_order": "none"}, "notes_on_the_results": {"notes": ["The remaining notes are on the crystal's structure and ground state.", "Started from a learned potential's guess instead, DFT relaxes the crystal into another form, with space group C2/c and 17.38 Å³ per atom, which is 10 meV per atom lower, and which the energy above the hull doesn't count."]}, "run_times": {"this_property": ["HSE06 single point (18 atoms, 2×2×2 k-mesh): 15 s on 16 vCPUs (Intel Xeon).", "HSE06 DFPT permittivity and Born charges with their ground state (18 atoms, 2×2×2 k-mesh, further k-points of its own for the field's response): 38 s on 16 vCPUs (AMD EPYC).", "Together these used 14 vCPU-minutes."]}}